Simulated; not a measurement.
{"formula": "YbNiGe2", "space_group": "Immm", "property": "Bader charges", "method": {"name": "r²SCAN, with Bader's analysis of the density", "program": "our DFT code", "known_error": "In our tests on over 100 crystals, our DFT code's and VASP's mean charges of an element differed by 0.01 e in the median, and by about 0.3 e at most, in perchlorates, where our DFT code's match a calculation with all the electrons."}, "notes": ["Sites are numbered by element in the order of the structure's list, and are given only where an element's atoms differ by 0.05 e or more.", "A Bader charge is not an oxidation state: in a salt it's usually smaller, and in an alloy it also counts how the atoms share the space.", "Our own script averages the atoms' charges, and gives any maximum of the density on a bond between two like atoms of a non-metal or metalloid to those atoms.", "Electrons between the atoms, as in an electride, count as an atom's unless the density has a maximum there.", "The values leave out spin–orbit coupling.", "The remaining notes are on the crystal's structure and ground state.", "A real form can lie above another if it is made at high pressure or temperature. DFT can also misrank two forms, as r²SCAN puts rutile above anatase, and hcp Co above bcc.", "r²SCAN binds trivalent Yb too weakly, by about 0.6 eV for each Yb atom beyond its usual error, and divalent YbCl₂ by 0.4, in our tests against measurement. It also puts Yb's filled 4f levels too high, which narrows the gap of a compound of divalent Yb or closes it."], "caution": "The crystal's structure or ground state is in some doubt; see the notes after the results.", "structure": {"cell": {"a": 4.18, "b": 8.505, "c": 15.626}, "sites": [["Yb", "4g", 0, 0.2393, 0], ["Yb", "4i", 0, 0, 0.2057], ["Ni", "8l", 0, 0.25, 0.3514], ["Ge", "4i", 0, 0, 0.4185], ["Ge", "4j", 0.5, 0, 0.0781], ["Ge", "8l", 0, 0.3422, 0.1957]], "relaxed_in": "r²SCAN", "starting_structure": "a measured one from the Crystallography Open Database"}, "values": {"mean_charges_e": {"Yb": 1.43, "Ni": -0.51, "Ge": -0.46}, "charges_of_unlike_sites_e": {"Yb1": 1.47, "Yb2": 1.38, "Ge1": -0.34, "Ge2": -0.86, "Ge3": -0.31}, "mean_basin_volumes_Å3": {"Yb": 15.4, "Ni": 14.6, "Ge": 19.7}}, "ground_state": {"method": "r²SCAN", "program": "our DFT code", "energy_above_hull_meV_per_atom": 19, "magnetic_order": "none"}, "notes_on_the_results": {"notes": ["The remaining notes are on the crystal's structure and ground state.", "The crystal lies 19 meV per atom above another structure of this formula, one built by analogy with a form of HoNiGe₂, in space group Cmcm.", "Spin–orbit coupling takes the ground state's density of states at the Fermi level from 0.62 to 1.65 per eV per atom. So large a change may come from a sharp peak, and is then unreliable."]}, "run_times": {"this_property": ["Our DFT code, r²SCAN single point with Bader charges (16 atoms, 400 k-points): 41 s on 16 vCPUs (AMD EPYC)."]}}